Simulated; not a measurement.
{"formula": "MgAl2Si6O16", "space_group": "P1", "property": "spin–orbit splittings at the band edges", "method": {"name": "r²SCAN with spin–orbit coupling", "program": "dft", "known_error": "In our tests on 11 semiconductors with no atom heavier than tellurium, r²SCAN's split-off energies were typically 5% under the measured ones (in Carrier and Wei, arXiv:cond-mat/0403409), while its gaps are usually too narrow, and its spin splittings have had only one test against measurement (Sakano et al., arXiv:1205.3005)."}, "notes": ["The bands, and so the gap, were made self-consistent with spin–orbit coupling, with no atom moved.", "Coordinates of k are in the reciprocal axes of the conventional cell.", "The remaining notes are on the crystal's structure and ground state.", "The gap in r²SCAN is typically 20 to 30% too narrow, by our tests."], "caution": "The crystal's structure or ground state is in some doubt; see the notes after the results.", "structure": {"cell": {"a": 4.937, "b": 8.611, "c": 8.105, "alpha": 88.45, "beta": 95.85, "gamma": 89.6}, "sites": [["Mg", "1a", 0.1102, 0.0631, 0.0101], ["Al", "1a", 0.3141, 0.6748, 0.9707], ["Al", "1a", 0.5419, 0.1837, 0.7588], ["Si", "1a", 0.0304, 0.3666, 0.8747], ["Si", "1a", 0.0011, 0.2798, 0.2604], ["Si", "1a", 0.2123, 0.5951, 0.3522], ["Si", "1a", 0.499, 0.0937, 0.3827], ["Si", "1a", 0.6981, 0.7682, 0.4659], ["Si", "1a", 0.8051, 0.8505, 0.8394], ["O", "1a", 0.1179, 0.8502, 0.9327], ["O", "1a", 0.1388, 0.4104, 0.3765], ["O", "1a", 0.1598, 0.5311, 0.8519], ["O", "1a", 0.2571, 0.2229, 0.8676], ["O", "1a", 0.3131, 0.6223, 0.1755], ["O", "1a", 0.2193, 0.1299, 0.2503], ["O", "1a", 0.455, 0.647, 0.4903], ["O", "1a", 0.426, 0.1187, 0.5648], ["O", "1a", 0.6315, 0.7215, 0.9188], ["O", "1a", 0.5833, 0.9171, 0.3475], ["O", "1a", 0.722, 1.0309, 0.8813], ["O", "1a", 0.7667, 0.3343, 0.7513], ["O", "1a", 0.8157, 0.8355, 0.6421], ["O", "1a", 0.7295, 0.2113, 0.326], ["O", "1a", 0.9394, 0.6926, 0.3763], ["O", "1a", 0.9397, 0.3244, 0.0655]], "relaxed_in": "r²SCAN", "starting_structure": "a calculated one from the Materials Project"}, "values": {"r²SCAN_gap_without_the_coupling_eV": 5.46, "r²SCAN_gap_with_the_coupling_eV": 5.46, "valence_top_at": "near k = (0.5, 0.5, −0.08)", "conduction_bottom_at": "Γ", "valence_spin_splitting_meV": 1, "valence_spin_splitting_coefficient_α_eV_Å": "under 0.05", "conduction_spin_splitting_meV": 0, "conduction_spin_splitting_coefficient_α_eV_Å": "under 0.05"}, "ground_state": {"method": "r²SCAN", "program": "dft", "energy_above_hull_meV_per_atom": 70, "magnetic_order": "none"}, "notes_on_the_results": {"notes": ["Without the coupling, neither edge is a threefold level that lies clear of the other bands, so no split-off energy is given.", "Spins at the valence edge: the band's two branches lie within 1 meV of each other. Near the zone-boundary point k = (0.5, 0.5, 0) they have no splitting that is linear in k, or one with a coefficient under 0.05 eV Å. The fit gives about 0.024, which is too small to be resolved here.", "Spins at the conduction edge: the band's two branches lie within 1 meV of each other. Near Γ they have no splitting that is linear in k, or one with a coefficient under 0.05 eV Å.", "The remaining notes are on the crystal's structure and ground state.", "The crystal's relaxation moved far from the starting structure."]}, "run_times": {"this_property": ["r²SCAN+SOC single point with band energies (25 atoms, 32 k-points, with a search for the band edges over many further k-points): 2.1 min on 16 vCPUs (Intel Xeon)."]}}